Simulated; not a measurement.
{"formula": "CaMg3Ga2", "space_group": "Immm", "property": "electric field gradients and quadrupole couplings", "method": {"name": "r²SCAN", "program": "dft", "known_error": "In our tests on 74 crystals, 83 quadrupole couplings of various elements lay typically 10% from the measured ones, and within 25% four times in five, though small ones can be far off."}, "caution": "Some of these results are doubtful; see the notes after them.", "structure": {"cell": {"a": 4.494, "b": 8.51, "c": 14.107}, "sites": [["Ca", "4i", 0, 0, 0.1302], ["Mg", "4g", 0, 0.3313, 0], ["Mg", "8l", 0, 0.1942, 0.3327], ["Ga", "4h", 0, 0.3542, 0.5], ["Ga", "4j", 0.5, 0, 0.3043]], "relaxed_in": "r²SCAN", "starting_structure": "a calculated one from the Alexandria database"}, "values": {"sites": null}, "ground_state": {"method": "r²SCAN", "program": "dft", "energy_above_hull_meV_per_atom": 17, "magnetic_order": "none"}, "notes_on_the_results": {"notes": ["The gradients are for atoms at rest. Vzz is the tensor's principal value of largest size, in 10²¹ V/m², and η its asymmetry. C_Q is the size of eQVzz/h, for ⁶⁹Ga, which has spin 3/2 and Q = +171 mb (Stone, IAEA, INDC(NDS)-0833, 2021). A site's number counts its element's sites in the structure's order. None is given as a value, since a gradient at Ga didn't settle.", "The gradient at Ga1 didn't settle, since its Vzz of about −0.76 changes by 0.21 on a coarser mesh of k-points.", "At Ga2, Vzz = −5.35 along a and η = 0.26, so ⁶⁹Ga has C_Q = 22.1 MHz and its NQR line at 11.2 MHz.", "By Löwdin's projections, Ga2's p orbital along the axis of Vzz holds 1.25 electrons, and the two across it 1.17 each on average. These counts move charge from anions to cations, so they compare only between sites with like neighbours, and to about 0.03 electron. In our tests an imbalance of under 0.2 electron followed the gradient poorly.", "Vzz at other sites: Ca +1.79, Mg1 −0.69, Mg2 +1.25.", "At another element's site that isn't called unsure, a coarser mesh of k-points may change the gradient by up to a quarter, or by 0.04 × 10²¹ V/m² where it is small."]}, "run_times": {"this_property": ["r²SCAN single point with electric field gradients, 2 runs (12 atoms): 11 s (432 k-points) and 17 s (768 k-points) on 16 vCPUs (AMD EPYC).", "r²SCAN single point (12 atoms, 432 k-points): 12 s on 16 vCPUs (AMD EPYC).", "Together these used 11 vCPU-minutes."]}}